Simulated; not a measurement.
{"formula": "Tl6ICl5", "space_group": "C2/m", "property": "relaxed structure and formation energy", "method": {"name": "r²SCAN+rVV10", "program": "our DFT code"}, "notes": ["A learned potential took the relaxation's first steps, and DFT finished it. No distortion of lower symmetry was looked for, except any that an order of spins or orbitals brings, so the crystal may be unstable against one.", "The values with spin–orbit coupling rest on a further run, with no atom moved. All the others leave it out. In our tests on six compounds, our DFT code and VASP differed by 0.01 eV per atom on average in the coupling's effect on the formation energy.", "The hull is built from a list of measured and predicted phases of these elements, in the same method. Most of those were relaxed by a learned potential and then loosely by DFT, which in a few left the potential's cell as it was.", "Without spin–orbit coupling, which lowers free atoms of Tl, Pb, Bi and Po, the cohesive energy is too high.", "A label such as Tl1 counts that element's sites, in the structure's order.", "The formation energy is relative to hcp Tl, solid I₂ and Cl₂ molecules.", "Our list of phases has no other structure of this formula, so none was compared.", "Without spin–orbit coupling, the gap in r²SCAN+rVV10 of a halide of Tl or Pb is typically about 10% too narrow.", "With spin–orbit coupling a gap in r²SCAN+rVV10 is usually too narrow, so it needn't be nearer the real one than the gap without."], "values": {"formation_energy_eV_per_atom": -1.091, "energy_above_hull_meV_per_atom": 42, "cohesive_energy_eV_per_atom": 2.94, "band_gap_eV": 2.34, "gap_is_direct": true, "least_direct_gap_eV": 2.34, "density_g_per_cm3": 6.38, "volume_Å3_per_atom": 33.21, "magnetic_order": "none", "formation_energy_with_spin_orbit_eV_per_atom": -1.004, "band_gap_with_spin_orbit_eV": 2.1, "least_direct_gap_with_spin_orbit_eV": 2.11, "dimensions_of_bonding": 3, "is_polar": false, "nearest_neighbours_Å": {"Tl–Cl": 3.06, "Tl–I": 3.39}, "neighbours": {"Tl1": "5 Cl (1 at 3.06, 2 at 3.12 and 2 at 3.29 Å) and 1 I at 3.39 Å [TlCl₅I octahedron, angles 83 to 103°]", "Tl2": "5 Cl at 3.09 to 3.26 Å and 1 I at 3.43 Å [TlCl₅I octahedron, angles 82 to 102°]", "I": "6 Tl (2 at 3.39 and 4 at 3.43 Å)", "Cl1": "6 Tl (2 at 3.06 and 4 at 3.21 Å)", "Cl2": "6 Tl (2 at 3.09, 2 at 3.23 and 2 at 3.29 Å)", "Cl3": "6 Tl (2 at 3.12, 2 at 3.23 and 2 at 3.26 Å)"}, "lowest_mixture_of_other_formulas": [{"formula": "TlCl", "space_group": "Pm-3m", "share_of_atoms": 0.833, "formation_energy_eV_per_atom": -1.214, "structure_is_from": "the Materials Project"}, {"formula": "TlI", "space_group": "Cmcm", "share_of_atoms": 0.167, "formation_energy_eV_per_atom": -0.724, "structure_is_from": "the Materials Project"}], "energy_above_that_mixture_meV_per_atom": 42}, "structure": {"cell": {"a": 7.629, "b": 14.17, "c": 7.943, "beta": 111.82}, "sites": [["Tl", "4i", 0.2812, 0, 0.7545], ["Tl", "8j", 0.2302, 0.3236, 0.7318], ["I", "2a", 0, 0, 0], ["Cl", "2d", 0, 0.5, 0.5], ["Cl", "4g", 0, 0.3184, 0], ["Cl", "4h", 0, 0.1457, 0.5]], "relaxed_in": "r²SCAN+rVV10", "before_relaxation": {"source": "a calculated one from the Alexandria database", "space_group": "C2/m", "cell": {"a": 8.088, "b": 14.05, "c": 8.092, "beta": 109.77}, "sites": [["Tl", "4i", 0.2634, 0, 0.7394], ["Tl", "8j", 0.2371, 0.3243, 0.7425], ["I", "2a", 0, 0, 0], ["Cl", "2d", 0, 0.5, 0.5], ["Cl", "4g", 0, 0.3287, 0], ["Cl", "4h", 0, 0.1582, 0.5]]}}, "notes_on_the_results": {"notes": ["Through its 1 I and 5 Cl, each Tl shares edges with 12 Tl, and corners with 6 Tl (Tl–Cl/I–Tl 165 to 180°).", "No moments survive from a start with parallel spins.", "The band gap is direct, at Γ."], "on_the_method": {"known_error": "On compounds with a large volume per atom in our tests, it missed measured formation enthalpies by 0.06 eV per atom and volumes by 1.7% on average. Its competing phases and elements may have used any of our builds. Put on one zero, their energies agreed within 0.13 meV per atom in nine of ten, but about one magnetic run in fifty ended in another state."}}, "run_times": {"relaxation_and_ground_state": ["The learned potential PET-MAD, first guess at the structure, which DFT may not use (12 atoms): 10 s on 4 vCPUs (AMD EPYC).", "Our DFT code, r²SCAN+rVV10 single point, 2 runs (12 atoms): 7 s (20 k-points) and 16 s (3×3×3 k-mesh, spin-polarised) on 4 vCPUs (Intel Xeon).", "Our DFT code, r²SCAN+rVV10 relaxation, 2 runs (12 atoms): 16 s (3×3×3 k-mesh, 8 steps) and 16 s (108 k-points, 2 steps) on 16 vCPUs (Intel Xeon).", "Our DFT code, r²SCAN+rVV10 single point with band energies, 2 runs (12 atoms, 3×3×3 k-mesh): 9 s (bands at 40 k-points) and 10 s (bands at 80 k-points) on 16 vCPUs (Intel Xeon).", "Our DFT code, r²SCAN+rVV10+SOC single point with band energies, 2 runs (12 atoms, 20 k-points): 8 s (bands at 8 k-points) and 11 s (with a search for the band edges over many further k-points) on 16 vCPUs (Intel Xeon).", "Together these used 21 vCPU-minutes."]}}